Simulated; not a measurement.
{"formula": "MnSeO4", "space_group": "Pmn2_1", "property": "orbital make-up of the electronic states", "method": {"name": "r²SCAN+U (U = 1.7 eV on Mn), with Löwdin's projections of the states", "program": "our DFT code", "known_error": "In our tests on eleven compounds of Cr to Ni, VASP's U, which acts on other orbitals than our DFT code's, gave the d states 1 to 9 points more of the valence edge, in one made the lowest empty state another band's, and moved the d states' centre up by up to 0.4 eV and the anion's p down by up to 0.6 in the five where those were compared, while another choice of orbitals often changes a share by 10 to 60% of itself."}, "notes": ["Our DFT code projects the states on free atoms' orbitals, made orthogonal by Löwdin's method, and our own script averages over energy, so counts and shares are approximate.", "A shell's centre is the mean energy of the middle 80% of its filled states, over all its element's atoms, and its marks are the means around their 10% and 90% points. Its count includes its share of the bonds, so a formally empty shell has one too.", "What a shell has below the lowest energy that is counted, as in the 2s bands of N, O and F, is left out, so its count can be short.", "Energies are from the valence-band top, and states are counted down to −12 eV. A shell may have gaps between its marks, so its centre is a mean and needn't be a level. Weight in a distant band can pull a mark far out, and the centre too.", "The U lowers the filled states of the shell that it acts on and raises the empty ones, so these figures depend on its size.", "The shares of the highest filled and the lowest empty state are means over any states that are degenerate with them. Those within 0.3 eV can differ, since a flatter band nearby can outweigh that state.", "These states are calculated without spin–orbit coupling, which would split Se 4p.", "The remaining notes are on the crystal's structure and ground state.", "In our tests on oxides of divalent Mn or Ni, the gap in r²SCAN with a U was mostly too narrow, by up to 1.8 eV.", "r²SCAN+U can choose the wrong magnetic order, or give one to a crystal that really has none."], "caution": "Some of these results are doubtful; see the notes after them.", "values": {"filled_shells": {"Mn 3d": {"electrons_per_atom": 5.1, "centre_eV": -1.92, "lower_mark_eV": -4.3, "upper_mark_eV": -0.3}, "Se 4p": {"electrons_per_atom": 1.4, "centre_eV": -6.4, "lower_mark_eV": -7.0, "upper_mark_eV": -3.8}, "O 2p": {"electrons_per_atom": 4.9, "centre_eV": -3.34, "lower_mark_eV": -7.0, "upper_mark_eV": -1.2}}, "shares_within_0.3_eV_of_the_valence_band_top_percent": {"Mn 3d": 54, "O 2p": 42, "Se 4p": 1, "the rest": 4}, "shares_within_0.3_eV_of_the_conduction_band_bottom_percent": {"O 2p": 26, "Mn 3d": 1, "the rest": 73}, "shares_of_the_highest_filled_state_percent": {"Mn 3d": 52, "O 2p": 43, "Se 4p": 1, "the rest": 4}, "shares_of_the_lowest_empty_state_percent": {"O 2p": 23, "the rest": 76}}, "structure": {"cell": {"a": 6.27, "b": 4.963, "c": 4.887}, "sites": [["Mn", "2a", 0, 0.0766, 0], ["Se", "2a", 0, 0.6547, 0.4438], ["O", "2a", 0, 0.3407, 0.3493], ["O", "2a", 0, 0.6895, 0.7762], ["O", "4b", 0.2053, 0.8194, 0.3053]], "relaxed_in": "r²SCAN+U (U = 1.7 eV on Mn)", "starting_structure": "a calculated one from the Alexandria database"}, "ground_state": {"method": "r²SCAN+U", "program": "our DFT code", "energy_above_hull_meV_per_atom": 82, "magnetic_order": "antiferromagnetic"}, "notes_on_the_results": {"notes": ["The rest of the states lies in shells that aren't named, such as most elements' outer s, or in no orbital, as between the atoms. At the conduction-band bottom it is so large that the named shells are a poor description. Most metals' empty p shells aren't projected on, so their neighbours' counts and shares take in part of that weight.", "The remaining notes are on the crystal's structure and ground state.", "Another structure of this formula, a measured one (COD 1537317) in space group Pnma, lies 22 meV per atom below the crystal."]}, "run_times": {"this_property": ["Our DFT code, r²SCAN+U single point with density of states (24 atoms, 60 k-points, 648-point k-mesh for the density of states, spin-polarised): 2.3 min on 16 vCPUs (AMD EPYC)."]}}